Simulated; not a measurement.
{"material": "amorphous Si₀.₇Ta₀.₃O₁.₃₁N₀.₅₆ on GaN", "family": "amorphous insulators on GaN and silicon carbide", "design": {"channel": "GaN", "host": "Si", "guest": "Ta", "share": 0.3, "nitrogen": 0.3}, "what": "one periodic stack of amorphous Si₀.₇Ta₀.₃O₁.₃₁N₀.₅₆ and GaN(0001), with two interfaces", "formula": "Ga120Ta13H18N147O61Si30", "method": "Quenched from the melt with the learned potential PET-MAD, and partly relaxed in r²SCAN with the channel's inner planes held. The barriers use this stack's line-up, HSE06 edges for the channel, and dielectric-dependent PBE0 edges for the vibrating glass. The channel is two mirrored halves, whose backs are capped with hydrogen and face each other across a gap.", "check_against_measurements": {"summary": "Barriers for holes were compared with 18 photoemission values from three groups, mostly of simple oxides on GaN. A change of insulator within one group's values was 0.63 eV off, against 1.03 eV for predicting no change, but among the metal oxides alone it was hardly better than predicting no change. Barriers for electrons failed the same check (1.6 eV off, no better than no change), and oxynitrides, the interface's own dipole and the other properties are unchecked.", "properties": {"barrier for holes": {"bar": "missed, with an error in a change of 0.63 eV, where 0.5 was allowed and predicting no change gives 1.03", "least_change_taken_as_resolved": "0.65 eV"}}, "failed": {"barrier for electrons": "an error in a change of 1.63 eV, against a bar of 0.50 and 1.60 for predicting no change"}}, "known_limit": "Against 12 measured cases on GaN and SiC, ten of this method's conduction edges were within about 0.8 eV, as often high as low. MgO's was about 3 eV too low, and that of an oxide of Al and Ti 1.5 eV too high. So a change in the barrier for electrons between insulators was no better than predicting none.", "caveats": ["By our own rule, a cell is partly crystallised if its cations' strongest Bragg peak is over half a perfect crystal's. Glassy ones have 0.15 to 0.4 of it, and some lie between.", "The hybrid's gaps of these glasses can miss those of real films by about 2 eV either way. Silica's is 9.9 eV against a measured 8.9 (Afanas'ev and Stesmans, 2000), and MgO's barriers on GaN are 2.3 eV for holes and 0.1 for electrons, against a measured 1.2 and 2.8 (Supardan and colleagues, 2019)."], "against_photoemission": "This very pair wasn't compared. In the check's SiO₂ on GaN, the barrier for holes is within 0.1 eV of the median of 2 series of measurements (whose values span 1.2 eV). Nitrogen moves the valence edge, and this design may miss by another amount.", "quench_ps": 13.8, "partly_crystallised": false, "strongest_bragg_peak_of_the_cations": 0.189, "barriers_ev": {"electrons": 1.217, "holes": 1.184}, "r2scan_gap_at_one_k_point_ev": 0.019, "largest_force_left_ev_angstrom": 0.135, "structure_from_learned_potential": {"lattice_angstrom": [[9.567, 5.524, 0.0], [-9.567, 5.524, 0.0], [0.0, 0.0, 47.824]], "sites_fractional": [["Ga", 0.9895, 0.4957, 0.587], ["Ga", 0.1579, 0.8255, 0.5866], ["Ga", 0.9799, 0.9863, 0.5803], ["Ga", 0.1551, 0.339, 0.5881], ["Ga", 0.3459, 0.6569, 0.5896], ["Ga", 0.3168, 0.1577, 0.5886], ["Ga", 0.4925, 0.5064, 0.5875], ["Ga", 0.6559, 0.8115, 0.5862], ["Ga", 0.4959, 0.9955, 0.5865], ["Ga", 0.6595, 0.3323, 0.587], ["Ga", 0.8346, 0.6771, 0.5811], ["Ga", 0.8199, 0.1493, 0.5874], ["N", 0.1685, 0.6596, 0.5765], ["N", 0.3279, 0.9958, 0.5747], ["N", 0.1515, 0.1646, 0.5754], ["N", 0.3223, 0.4891, 0.572], ["N", 0.4963, 0.83, 0.5736], ["N", 0.4878, 0.3301, 0.5768], ["N", 0.6611, 0.6543, 0.5702], ["N", 0.8167, 0.9923, 0.5704], ["N", 0.662, 0.1659, 0.5746], ["N", 0.8278, 0.5022, 0.5738], ["N", 0.0017, 0.8338, 0.569], ["N", 0.9829, 0.3238, 0.5749], ["Ga", 0.1683, 0.6658, 0.5336], ["Ga", 0.3328, 0.9995, 0.5329], ["Ga", 0.1661, 0.1682, 0.5328], ["Ga", 0.3319, 0.4991, 0.532], ["Ga", 0.4993, 0.8327, 0.5326], ["Ga", 0.4981, 0.3336, 0.5335], ["Ga", 0.6653, 0.6655, 0.5305], ["Ga", 0.8303, 0.9996, 0.5307], ["Ga", 0.6666, 0.1664, 0.5327], ["Ga", 0.8328, 0.4996, 0.532], ["Ga", 0.001, 0.8333, 0.5295], ["Ga", 0.9978, 0.3314, 0.5329], ["N", 0.0, 0.5, 0.519], ["N", 0.1667, 0.8333, 0.519], ["N", 0.0, 0.0, 0.519], ["N", 0.1667, 0.3333, 0.519], ["N", 0.3333, 0.6667, 0.519], ["N", 0.3333, 0.1667, 0.519], ["N", 0.5, 0.5, 0.519], ["N", 0.6667, 0.8333, 0.519], ["N", 0.5, 0.0, 0.519], ["N", 0.6667, 0.3333, 0.519], ["N", 0.8333, 0.6667, 0.519], ["N", 0.8333, 0.1667, 0.519], ["Ga", 0.0, 0.5, 0.4781], ["Ga", 0.1667, 0.8333, 0.4781], ["Ga", 0.0, 0.0, 0.4781], ["Ga", 0.1667, 0.3333, 0.4781], ["Ga", 0.3333, 0.6667, 0.4781], ["Ga", 0.3333, 0.1667, 0.4781], ["Ga", 0.5, 0.5, 0.4781], ["Ga", 0.6667, 0.8333, 0.4781], ["Ga", 0.5, 0.0, 0.4781], ["Ga", 0.6667, 0.3333, 0.4781], ["Ga", 0.8333, 0.6667, 0.4781], ["Ga", 0.8333, 0.1667, 0.4781], ["N", 0.1667, 0.6667, 0.4647], ["N", 0.3333, 1.0, 0.4647], ["N", 0.1667, 0.1667, 0.4647], ["N", 0.3333, 0.5, 0.4647], ["N", 0.5, 0.8333, 0.4647], ["N", 0.5, 0.3333, 0.4647], ["N", 0.6667, 0.6667, 0.4647], ["N", 0.8333, 1.0, 0.4647], ["N", 0.6667, 0.1667, 0.4647], ["N", 0.8333, 0.5, 0.4647], ["N", 0.0, 0.8333, 0.4647], ["N", 1.0, 0.3333, 0.4647], ["Ga", 0.1667, 0.6667, 0.4238], ["Ga", 0.3333, 1.0, 0.4238], ["Ga", 0.1667, 0.1667, 0.4238], ["Ga", 0.3333, 0.5, 0.4238], ["Ga", 0.5, 0.8333, 0.4238], ["Ga", 0.5, 0.3333, 0.4238], ["Ga", 0.6667, 0.6667, 0.4238], ["Ga", 0.8333, 1.0, 0.4238], ["Ga", 0.6667, 0.1667, 0.4238], ["Ga", 0.8333, 0.5, 0.4238], ["Ga", 0.0, 0.8333, 0.4238], ["Ga", 1.0, 0.3333, 0.4238], ["N", 0.0, 0.5, 0.4104], ["N", 0.1667, 0.8333, 0.4104], ["N", 0.0, 0.0, 0.4104], ["N", 0.1667, 0.3333, 0.4104], ["N", 0.3333, 0.6667, 0.4104], ["N", 0.3333, 0.1667, 0.4104], ["N", 0.5, 0.5, 0.4104], ["N", 0.6667, 0.8333, 0.4104], ["N", 0.5, 0.0, 0.4104], ["N", 0.6667, 0.3333, 0.4104], ["N", 0.8333, 0.6667, 0.4104], ["N", 0.8333, 0.1667, 0.4104], ["Ga", 0.0, 0.5, 0.3695], ["Ga", 0.1667, 0.8333, 0.3695], ["Ga", 0.0, 0.0, 0.3695], ["Ga", 0.1667, 0.3333, 0.3695], ["Ga", 0.3333, 0.6667, 0.3695], ["Ga", 0.3333, 0.1667, 0.3695], ["Ga", 0.5, 0.5, 0.3695], ["Ga", 0.6667, 0.8333, 0.3695], ["Ga", 0.5, 0.0, 0.3695], ["Ga", 0.6667, 0.3333, 0.3695], ["Ga", 0.8333, 0.6667, 0.3695], ["Ga", 0.8333, 0.1667, 0.3695], ["N", 0.1667, 0.6667, 0.3561], ["N", 0.3333, 1.0, 0.3561], ["N", 0.1667, 0.1667, 0.3561], ["N", 0.3333, 0.5, 0.3561], ["N", 0.5, 0.8333, 0.3561], ["N", 0.5, 0.3333, 0.3561], ["N", 0.6667, 0.6667, 0.3561], ["N", 0.8333, 1.0, 0.3561], ["N", 0.6667, 0.1667, 0.3561], ["N", 0.8333, 0.5, 0.3561], ["N", 0.0, 0.8333, 0.3561], ["N", 1.0, 0.3333, 0.3561], ["H", 0.3333, 1.0, 0.3347], ["H", 0.1667, 0.1667, 0.3347], ["H", 0.3333, 0.5, 0.3347], ["H", 0.5, 0.8333, 0.3347], ["H", 0.6667, 0.6667, 0.3347], ["H", 0.6667, 0.1667, 0.3347], ["H", 0.8333, 0.5, 0.3347], ["H", 0.0, 0.8333, 0.3347], ["H", 1.0, 0.3333, 0.3347], ["Ga", 0.0023, 0.5049, 0.9998], ["Ga", 0.1742, 0.8367, 0.9971], ["Ga", 0.9974, 0.9976, 0.9992], ["Ga", 0.1763, 0.3433, 0.9986], ["Ga", 0.3365, 0.6712, 0.9986], ["Ga", 0.3346, 0.1726, 0.0003], ["Ga", 0.5021, 0.5018, 0.0048], ["Ga", 0.6706, 0.8356, 0.0013], ["Ga", 0.5078, 0.0043, 0.0023], ["Ga", 0.669, 0.3346, 0.0024], ["Ga", 0.835, 0.6675, 0.9995], ["Ga", 0.841, 0.171, 0.0016], ["N", 0.1697, 0.6709, 0.0122], ["N", 0.3389, 0.0042, 0.0122], ["N", 0.1645, 0.1697, 0.0124], ["N", 0.3373, 0.508, 0.0144], ["N", 0.5022, 0.8357, 0.0134], ["N", 0.5006, 0.3311, 0.0151], ["N", 0.6709, 0.6702, 0.0147], ["N", 0.8381, 0.0032, 0.0147], ["N", 0.6713, 0.1694, 0.014], ["N", 0.8365, 0.5027, 0.0136], ["N", 0.0059, 0.8332, 0.0125], ["N", 0.0068, 0.3405, 0.0123], ["Ga", 0.1673, 0.6679, 0.0536], ["Ga", 0.3332, 0.0001, 0.054], ["Ga", 0.1656, 0.167, 0.0537], ["Ga", 0.3328, 0.5011, 0.0548], ["Ga", 0.5, 0.8326, 0.0545], ["Ga", 0.4995, 0.332, 0.0554], ["Ga", 0.6683, 0.6679, 0.0551], ["Ga", 0.8346, 0.0003, 0.0549], ["Ga", 0.6672, 0.1668, 0.055], ["Ga", 0.8345, 0.5013, 0.0545], ["Ga", 0.0012, 0.8333, 0.0536], ["Ga", 0.0017, 0.3348, 0.0539], ["N", 0.0, 0.5, 0.0677], ["N", 0.1667, 0.8333, 0.0677], ["N", 0.0, 0.0, 0.0677], ["N", 0.1667, 0.3333, 0.0677], ["N", 0.3333, 0.6667, 0.0677], ["N", 0.3333, 0.1667, 0.0677], ["N", 0.5, 0.5, 0.0677], ["N", 0.6667, 0.8333, 0.0677], ["N", 0.5, 0.0, 0.0677], ["N", 0.6667, 0.3333, 0.0677], ["N", 0.8333, 0.6667, 0.0677], ["N", 0.8333, 0.1667, 0.0677], ["Ga", 0.0, 0.5, 0.1086], ["Ga", 0.1667, 0.8333, 0.1086], ["Ga", 0.0, 0.0, 0.1086], ["Ga", 0.1667, 0.3333, 0.1086], ["Ga", 0.3333, 0.6667, 0.1086], ["Ga", 0.3333, 0.1667, 0.1086], ["Ga", 0.5, 0.5, 0.1086], ["Ga", 0.6667, 0.8333, 0.1086], ["Ga", 0.5, 0.0, 0.1086], ["Ga", 0.6667, 0.3333, 0.1086], ["Ga", 0.8333, 0.6667, 0.1086], ["Ga", 0.8333, 0.1667, 0.1086], ["N", 0.1667, 0.6667, 0.122], ["N", 0.3333, 1.0, 0.122], ["N", 0.1667, 0.1667, 0.122], ["N", 0.3333, 0.5, 0.122], ["N", 0.5, 0.8333, 0.122], ["N", 0.5, 0.3333, 0.122], ["N", 0.6667, 0.6667, 0.122], ["N", 0.8333, 1.0, 0.122], ["N", 0.6667, 0.1667, 0.122], ["N", 0.8333, 0.5, 0.122], ["N", 0.0, 0.8333, 0.122], ["N", 1.0, 0.3333, 0.122], ["Ga", 0.1667, 0.6667, 0.1629], ["Ga", 0.3333, 1.0, 0.1629], ["Ga", 0.1667, 0.1667, 0.1629], ["Ga", 0.3333, 0.5, 0.1629], ["Ga", 0.5, 0.8333, 0.1629], ["Ga", 0.5, 0.3333, 0.1629], ["Ga", 0.6667, 0.6667, 0.1629], ["Ga", 0.8333, 1.0, 0.1629], ["Ga", 0.6667, 0.1667, 0.1629], ["Ga", 0.8333, 0.5, 0.1629], ["Ga", 0.0, 0.8333, 0.1629], ["Ga", 1.0, 0.3333, 0.1629], ["N", 0.0, 0.5, 0.1763], ["N", 0.1667, 0.8333, 0.1763], ["N", 0.0, 0.0, 0.1763], ["N", 0.1667, 0.3333, 0.1763], ["N", 0.3333, 0.6667, 0.1763], ["N", 0.3333, 0.1667, 0.1763], ["N", 0.5, 0.5, 0.1763], ["N", 0.6667, 0.8333, 0.1763], ["N", 0.5, 0.0, 0.1763], ["N", 0.6667, 0.3333, 0.1763], ["N", 0.8333, 0.6667, 0.1763], ["N", 0.8333, 0.1667, 0.1763], ["Ga", 0.0, 0.5, 0.2172], ["Ga", 0.1667, 0.8333, 0.2172], ["Ga", 0.0, 0.0, 0.2172], ["Ga", 0.1667, 0.3333, 0.2172], ["Ga", 0.3333, 0.6667, 0.2172], ["Ga", 0.3333, 0.1667, 0.2172], ["Ga", 0.5, 0.5, 0.2172], ["Ga", 0.6667, 0.8333, 0.2172], ["Ga", 0.5, 0.0, 0.2172], ["Ga", 0.6667, 0.3333, 0.2172], ["Ga", 0.8333, 0.6667, 0.2172], ["Ga", 0.8333, 0.1667, 0.2172], ["N", 0.1667, 0.6667, 0.2306], ["N", 0.3333, 1.0, 0.2306], ["N", 0.1667, 0.1667, 0.2306], ["N", 0.3333, 0.5, 0.2306], ["N", 0.5, 0.8333, 0.2306], ["N", 0.5, 0.3333, 0.2306], ["N", 0.6667, 0.6667, 0.2306], ["N", 0.8333, 1.0, 0.2306], ["N", 0.6667, 0.1667, 0.2306], ["N", 0.8333, 0.5, 0.2306], ["N", 0.0, 0.8333, 0.2306], ["N", 1.0, 0.3333, 0.2306], ["H", 0.3333, 1.0, 0.2519], ["H", 0.1667, 0.1667, 0.2519], ["H", 0.3333, 0.5, 0.2519], ["H", 0.5, 0.8333, 0.2519], ["H", 0.6667, 0.6667, 0.2519], ["H", 0.6667, 0.1667, 0.2519], ["H", 0.8333, 0.5, 0.2519], ["H", 0.0, 0.8333, 0.2519], ["H", 1.0, 0.3333, 0.2519], ["N", 0.4815, 0.2656, 0.744], ["O", 0.8457, 0.6041, 0.7923], ["O", 0.9514, 0.4863, 0.6266], ["O", 0.7561, 0.7774, 0.9153], ["Si", 0.7136, 0.0122, 0.9502], ["O", 0.9304, 0.6418, 0.6659], ["O", 0.9156, 0.6703, 0.843], ["O", 0.3776, 0.727, 0.7569], ["N", 0.7552, 0.1413, 0.7668], ["N", 0.5037, 0.592, 0.8675], ["O", 0.7381, 0.0181, 0.9164], ["Ta", 0.1067, 0.7736, 0.8298], ["Si", 0.8573, 0.3405, 0.8723], ["O", 0.5012, 0.4688, 0.9671], ["Si", 0.7502, 0.99, 0.7782], ["N", 0.1791, 0.9088, 0.6678], ["Si", 0.8942, 0.2874, 0.7513], ["Ta", 0.5542, 0.2208, 0.7085], ["N", 0.3457, 0.1153, 0.705], ["Si", 0.1365, 0.1226, 0.8843], ["O", 0.6519, 0.8478, 0.7605], ["Si", 0.3097, 0.1258, 0.7391], ["O", 0.9377, 0.9912, 0.8335], ["O", 0.0394, 0.5596, 0.8112], ["Si", 0.8139, 0.8151, 0.948], ["O", 0.7613, 0.1181, 0.6795], ["O", 0.8663, 0.2981, 0.7181], ["O", 0.4507, 0.8063, 0.6691], ["N", 0.2645, 0.2769, 0.8948], ["O", 0.1796, 0.1116, 0.8518], ["O", 0.1006, 0.9158, 0.8106], ["O", 0.1096, 0.7228, 0.9043], ["O", 0.261, 0.1138, 0.6258], ["O", 0.7541, 0.3617, 0.8522], ["N", 0.6995, 0.8612, 0.9622], ["N", 0.3371, 0.6847, 0.9581], ["O", 0.8291, 0.8413, 0.6095], ["Si", 0.3006, 0.5298, 0.9419], ["Ta", 0.4404, 0.429, 0.8931], ["O", 0.877, 0.4136, 0.9033], ["O", 0.155, 0.1654, 0.7984], ["Si", 0.2977, 0.7153, 0.6831], ["N", 0.0529, 0.2864, 0.7537], ["O", 0.8985, 0.4235, 0.7651], ["Si", 0.7721, 0.6113, 0.8225], ["N", 0.1236, 0.9819, 0.9033], ["O", 0.2879, 0.4651, 0.8261], ["O", 0.9997, 0.9989, 0.647], ["N", 0.1722, 0.6476, 0.6576], ["Si", 0.4135, 0.0195, 0.8657], ["Ta", 0.644, 0.4799, 0.9463], ["O", 0.3001, 0.1644, 0.9619], ["O", 0.6748, 0.3504, 0.9635], ["O", 0.912, 0.0277, 0.7765], ["O", 0.1757, 0.5047, 0.918], ["Ta", 0.2983, 0.8324, 0.7701], ["Si", 0.0351, 0.1892, 0.7835], ["Si", 0.0875, 0.7418, 0.6528], ["Si", 0.8187, 0.0545, 0.8869], ["Si", 0.5298, 0.9112, 0.8186], ["Si", 0.5735, 0.6596, 0.648], ["Si", 0.6074, 0.1418, 0.7788], ["N", 0.4983, 0.6453, 0.6157], ["O", 0.6727, 0.5833, 0.6449], ["N", 0.3747, 0.9828, 0.9014], ["Si", 0.3929, 0.5352, 0.7042], ["N", 0.9814, 0.9506, 0.9587], ["N", 0.6079, 0.4623, 0.8283], ["O", 0.5319, 0.9964, 0.625], ["O", 0.8058, 0.0642, 0.6268], ["Si", 0.1343, 0.9757, 0.6392], ["O", 0.4923, 0.5909, 0.7831], ["O", 0.2816, 0.5896, 0.7021], ["N", 0.2295, 0.8893, 0.8581], ["O", 0.5946, 0.4149, 0.9083], ["N", 0.7144, 0.7277, 0.8242], ["Si", 0.9641, 0.5694, 0.7811], ["Si", 0.3201, 0.9718, 0.6881], ["Si", 0.7714, 0.8931, 0.8338], ["O", 0.4971, 0.055, 0.6807], ["O", 0.2171, 0.3956, 0.9617], ["Si", 0.5103, 0.6955, 0.7579], ["O", 0.0946, 0.6959, 0.7648], ["Ta", 0.1639, 0.005, 0.9443], ["N", 0.2186, 0.8714, 0.956], ["O", 0.507, 0.622, 0.7282], ["N", 0.5733, 0.2018, 0.7481], ["O", 0.4685, 0.7443, 0.8233], ["Ta", 0.388, 0.8606, 0.937], ["O", 0.4723, 0.5636, 0.6743], ["O", 0.2887, 0.374, 0.7138], ["O", 0.8263, 0.1575, 0.9634], ["O", 0.6765, 0.3816, 0.6857], ["O", 0.4788, 0.1839, 0.8544], ["N", 0.6885, 0.8389, 0.6555], ["Ta", 0.5738, 0.7308, 0.8981], ["O", 0.1752, 0.1463, 0.7413], ["Ta", 0.7616, 0.4821, 0.6526], ["N", 0.7037, 0.9704, 0.8133], ["Ta", 0.4991, 0.5853, 0.8243], ["O", 0.9984, 0.5257, 0.9601], ["Si", 0.1368, 0.2557, 0.7261], ["O", 0.2913, 0.8291, 0.7047], ["N", 0.4443, 0.5543, 0.9217], ["Si", 0.6076, 0.3082, 0.8347], ["O", 0.2813, 0.9847, 0.7556], ["O", 0.5516, 0.9938, 0.9579], ["N", 0.4565, 0.7978, 0.907], ["O", 0.9814, 0.1056, 0.8879], ["O", 0.7966, 0.1751, 0.8735], ["Si", 0.0767, 0.4775, 0.644], ["Si", 0.8386, 0.9369, 0.6362], ["O", 0.0215, 0.1923, 0.7009], ["Ta", 0.1054, 0.4354, 0.8264], ["N", 0.4863, 0.9731, 0.7887], ["Si", 0.9111, 0.2406, 0.6906], ["O", 0.2574, 0.785, 0.8081], ["O", 0.7299, 0.9069, 0.8679], ["O", 0.9906, 0.366, 0.6687], ["O", 0.6235, 0.2417, 0.8053], ["N", 0.0799, 0.8156, 0.6221], ["O", 0.1618, 0.4316, 0.6234], ["N", 0.9967, 0.2741, 0.8085], ["N", 0.7994, 0.6594, 0.9592], ["O", 0.0203, 0.4194, 0.8617], ["Si", 0.1987, 0.887, 0.8934], ["O", 0.5035, 0.9672, 0.8482], ["Si", 0.0956, 0.0509, 0.8233], ["Ta", 0.6134, 0.9748, 0.6565], ["Ta", 0.0368, 0.547, 0.923], ["O", 0.6744, 0.3453, 0.6258]]}, "structure_after_r2scan": {"lattice_angstrom": [[9.567, 5.524, 0.0], [-9.567, 5.524, 0.0], [0.0, 0.0, 47.824]], "sites_fractional": [["Ga", 0.9923, 0.4965, 0.5868], ["Ga", 0.1602, 0.8268, 0.5863], ["Ga", 0.9812, 0.9857, 0.5808], ["Ga", 0.1578, 0.3394, 0.5884], ["Ga", 0.3483, 0.659, 0.5897], ["Ga", 0.3202, 0.1593, 0.5885], ["Ga", 0.4967, 0.5085, 0.5881], ["Ga", 0.6578, 0.812, 0.587], ["Ga", 0.4988, 0.9962, 0.5864], ["Ga", 0.6623, 0.3328, 0.5871], ["Ga", 0.8367, 0.6772, 0.5818], ["Ga", 0.8232, 0.15, 0.5875], ["N", 0.1703, 0.6604, 0.5762], ["N", 0.331, 0.9973, 0.5745], ["N", 0.1534, 0.1648, 0.5754], ["N", 0.3255, 0.4908, 0.5725], ["N", 0.4986, 0.8305, 0.5735], ["N", 0.4908, 0.3313, 0.5767], ["N", 0.6643, 0.6566, 0.5704], ["N", 0.8183, 0.9924, 0.5704], ["N", 0.6648, 0.1667, 0.5745], ["N", 0.8301, 0.5025, 0.5737], ["N", 0.0031, 0.8336, 0.5689], ["N", 0.9861, 0.325, 0.5748], ["Ga", 0.1685, 0.6659, 0.5336], ["Ga", 0.3332, 0.9998, 0.533], ["Ga", 0.1659, 0.1681, 0.533], ["Ga", 0.3324, 0.4993, 0.5323], ["Ga", 0.4997, 0.8326, 0.5326], ["Ga", 0.4984, 0.334, 0.5337], ["Ga", 0.6658, 0.6658, 0.5308], ["Ga", 0.8303, 0.9994, 0.5309], ["Ga", 0.667, 0.1666, 0.5328], ["Ga", 0.833, 0.5002, 0.5321], ["Ga", 0.001, 0.8332, 0.5296], ["Ga", 0.9981, 0.3315, 0.533], ["N", 0.0, 0.5, 0.519], ["N", 0.1667, 0.8333, 0.519], ["N", 0.0, 0.0, 0.519], ["N", 0.1667, 0.3333, 0.519], ["N", 0.3333, 0.6667, 0.519], ["N", 0.3333, 0.1667, 0.519], ["N", 0.5, 0.5, 0.519], ["N", 0.6667, 0.8333, 0.519], ["N", 0.5, 0.0, 0.519], ["N", 0.6667, 0.3333, 0.519], ["N", 0.8333, 0.6667, 0.519], ["N", 0.8333, 0.1667, 0.519], ["Ga", 0.0, 0.5, 0.4781], ["Ga", 0.1667, 0.8333, 0.4781], ["Ga", 0.0, 0.0, 0.4781], ["Ga", 0.1667, 0.3333, 0.4781], ["Ga", 0.3333, 0.6667, 0.4781], ["Ga", 0.3333, 0.1667, 0.4781], ["Ga", 0.5, 0.5, 0.4781], ["Ga", 0.6667, 0.8333, 0.4781], ["Ga", 0.5, 0.0, 0.4781], ["Ga", 0.6667, 0.3333, 0.4781], ["Ga", 0.8333, 0.6667, 0.4781], ["Ga", 0.8333, 0.1667, 0.4781], ["N", 0.1667, 0.6667, 0.4647], ["N", 0.3333, 1.0, 0.4647], ["N", 0.1667, 0.1667, 0.4647], ["N", 0.3333, 0.5, 0.4647], ["N", 0.5, 0.8333, 0.4647], ["N", 0.5, 0.3333, 0.4647], ["N", 0.6667, 0.6667, 0.4647], ["N", 0.8333, 1.0, 0.4647], ["N", 0.6667, 0.1667, 0.4647], ["N", 0.8333, 0.5, 0.4647], ["N", 0.0, 0.8333, 0.4647], ["N", 1.0, 0.3333, 0.4647], ["Ga", 0.1667, 0.6667, 0.4238], ["Ga", 0.3333, 1.0, 0.4238], ["Ga", 0.1667, 0.1667, 0.4238], ["Ga", 0.3333, 0.5, 0.4238], ["Ga", 0.5, 0.8333, 0.4238], ["Ga", 0.5, 0.3333, 0.4238], ["Ga", 0.6667, 0.6667, 0.4238], ["Ga", 0.8333, 1.0, 0.4238], ["Ga", 0.6667, 0.1667, 0.4238], ["Ga", 0.8333, 0.5, 0.4238], ["Ga", 0.0, 0.8333, 0.4238], ["Ga", 1.0, 0.3333, 0.4238], ["N", 0.0, 0.5, 0.4104], ["N", 0.1667, 0.8333, 0.4104], ["N", 0.0, 0.0, 0.4104], ["N", 0.1667, 0.3333, 0.4104], ["N", 0.3333, 0.6667, 0.4104], ["N", 0.3333, 0.1667, 0.4104], ["N", 0.5, 0.5, 0.4104], ["N", 0.6667, 0.8333, 0.4104], ["N", 0.5, 0.0, 0.4104], ["N", 0.6667, 0.3333, 0.4104], ["N", 0.8333, 0.6667, 0.4104], ["N", 0.8333, 0.1667, 0.4104], ["Ga", 0.0, 0.5, 0.3695], ["Ga", 0.1667, 0.8333, 0.3695], ["Ga", 0.0, 0.0, 0.3695], ["Ga", 0.1667, 0.3333, 0.3695], ["Ga", 0.3333, 0.6667, 0.3695], ["Ga", 0.3333, 0.1667, 0.3695], ["Ga", 0.5, 0.5, 0.3695], ["Ga", 0.6667, 0.8333, 0.3695], ["Ga", 0.5, 0.0, 0.3695], ["Ga", 0.6667, 0.3333, 0.3695], ["Ga", 0.8333, 0.6667, 0.3695], ["Ga", 0.8333, 0.1667, 0.3695], ["N", 0.1667, 0.6667, 0.3561], ["N", 0.3333, 1.0, 0.3561], ["N", 0.1667, 0.1667, 0.3561], ["N", 0.3333, 0.5, 0.3561], ["N", 0.5, 0.8333, 0.3561], ["N", 0.5, 0.3333, 0.3561], ["N", 0.6667, 0.6667, 0.3561], ["N", 0.8333, 1.0, 0.3561], ["N", 0.6667, 0.1667, 0.3561], ["N", 0.8333, 0.5, 0.3561], ["N", 0.0, 0.8333, 0.3561], ["N", 1.0, 0.3333, 0.3561], ["H", 0.3333, 1.0, 0.3347], ["H", 0.1667, 0.1667, 0.3347], ["H", 0.3333, 0.5, 0.3347], ["H", 0.5, 0.8333, 0.3347], ["H", 0.6667, 0.6667, 0.3347], ["H", 0.6667, 0.1667, 0.3347], ["H", 0.8333, 0.5, 0.3347], ["H", 0.0, 0.8333, 0.3347], ["H", 1.0, 0.3333, 0.3347], ["Ga", 0.0037, 0.5053, 0.9999], ["Ga", 0.1748, 0.8371, 0.9971], ["Ga", 0.9981, 0.9977, 0.9993], ["Ga", 0.1773, 0.3432, 0.9984], ["Ga", 0.3364, 0.6711, 0.9983], ["Ga", 0.3352, 0.172, 0.0005], ["Ga", 0.5037, 0.5016, 0.0043], ["Ga", 0.6713, 0.8343, 0.0012], ["Ga", 0.509, 0.0041, 0.0019], ["Ga", 0.6701, 0.3345, 0.0022], ["Ga", 0.8371, 0.6675, 0.9998], ["Ga", 0.8418, 0.1703, 0.0014], ["N", 0.1705, 0.6713, 0.0125], ["N", 0.3407, 0.0047, 0.0124], ["N", 0.1653, 0.1698, 0.0125], ["N", 0.3389, 0.5078, 0.0141], ["N", 0.5032, 0.8355, 0.0133], ["N", 0.5019, 0.3312, 0.015], ["N", 0.6722, 0.6697, 0.0147], ["N", 0.8384, 0.0027, 0.0147], ["N", 0.6727, 0.1694, 0.0138], ["N", 0.8376, 0.5023, 0.0137], ["N", 0.0069, 0.8339, 0.0127], ["N", 0.0077, 0.3402, 0.0122], ["Ga", 0.1674, 0.668, 0.0537], ["Ga", 0.3335, 0.0002, 0.054], ["Ga", 0.1655, 0.1671, 0.0538], ["Ga", 0.3332, 0.5012, 0.0546], ["Ga", 0.5, 0.8326, 0.0544], ["Ga", 0.4997, 0.3322, 0.0553], ["Ga", 0.6682, 0.6677, 0.055], ["Ga", 0.8346, 0.0002, 0.0548], ["Ga", 0.6674, 0.1668, 0.0549], ["Ga", 0.8345, 0.5013, 0.0546], ["Ga", 0.0013, 0.8333, 0.0537], ["Ga", 0.0018, 0.3348, 0.0539], ["N", 0.0, 0.5, 0.0677], ["N", 0.1667, 0.8333, 0.0677], ["N", 0.0, 0.0, 0.0677], ["N", 0.1667, 0.3333, 0.0677], ["N", 0.3333, 0.6667, 0.0677], ["N", 0.3333, 0.1667, 0.0677], ["N", 0.5, 0.5, 0.0677], ["N", 0.6667, 0.8333, 0.0677], ["N", 0.5, 0.0, 0.0677], ["N", 0.6667, 0.3333, 0.0677], ["N", 0.8333, 0.6667, 0.0677], ["N", 0.8333, 0.1667, 0.0677], ["Ga", 0.0, 0.5, 0.1086], ["Ga", 0.1667, 0.8333, 0.1086], ["Ga", 0.0, 0.0, 0.1086], ["Ga", 0.1667, 0.3333, 0.1086], ["Ga", 0.3333, 0.6667, 0.1086], ["Ga", 0.3333, 0.1667, 0.1086], ["Ga", 0.5, 0.5, 0.1086], ["Ga", 0.6667, 0.8333, 0.1086], ["Ga", 0.5, 0.0, 0.1086], ["Ga", 0.6667, 0.3333, 0.1086], ["Ga", 0.8333, 0.6667, 0.1086], ["Ga", 0.8333, 0.1667, 0.1086], ["N", 0.1667, 0.6667, 0.122], ["N", 0.3333, 1.0, 0.122], ["N", 0.1667, 0.1667, 0.122], ["N", 0.3333, 0.5, 0.122], ["N", 0.5, 0.8333, 0.122], ["N", 0.5, 0.3333, 0.122], ["N", 0.6667, 0.6667, 0.122], ["N", 0.8333, 1.0, 0.122], ["N", 0.6667, 0.1667, 0.122], ["N", 0.8333, 0.5, 0.122], ["N", 0.0, 0.8333, 0.122], ["N", 1.0, 0.3333, 0.122], ["Ga", 0.1667, 0.6667, 0.1629], ["Ga", 0.3333, 1.0, 0.1629], ["Ga", 0.1667, 0.1667, 0.1629], ["Ga", 0.3333, 0.5, 0.1629], ["Ga", 0.5, 0.8333, 0.1629], ["Ga", 0.5, 0.3333, 0.1629], ["Ga", 0.6667, 0.6667, 0.1629], ["Ga", 0.8333, 1.0, 0.1629], ["Ga", 0.6667, 0.1667, 0.1629], ["Ga", 0.8333, 0.5, 0.1629], ["Ga", 0.0, 0.8333, 0.1629], ["Ga", 1.0, 0.3333, 0.1629], ["N", 0.0, 0.5, 0.1763], ["N", 0.1667, 0.8333, 0.1763], ["N", 0.0, 0.0, 0.1763], ["N", 0.1667, 0.3333, 0.1763], ["N", 0.3333, 0.6667, 0.1763], ["N", 0.3333, 0.1667, 0.1763], ["N", 0.5, 0.5, 0.1763], ["N", 0.6667, 0.8333, 0.1763], ["N", 0.5, 0.0, 0.1763], ["N", 0.6667, 0.3333, 0.1763], ["N", 0.8333, 0.6667, 0.1763], ["N", 0.8333, 0.1667, 0.1763], ["Ga", 0.0, 0.5, 0.2172], ["Ga", 0.1667, 0.8333, 0.2172], ["Ga", 0.0, 0.0, 0.2172], ["Ga", 0.1667, 0.3333, 0.2172], ["Ga", 0.3333, 0.6667, 0.2172], ["Ga", 0.3333, 0.1667, 0.2172], ["Ga", 0.5, 0.5, 0.2172], ["Ga", 0.6667, 0.8333, 0.2172], ["Ga", 0.5, 0.0, 0.2172], ["Ga", 0.6667, 0.3333, 0.2172], ["Ga", 0.8333, 0.6667, 0.2172], ["Ga", 0.8333, 0.1667, 0.2172], ["N", 0.1667, 0.6667, 0.2306], ["N", 0.3333, 1.0, 0.2306], ["N", 0.1667, 0.1667, 0.2306], ["N", 0.3333, 0.5, 0.2306], ["N", 0.5, 0.8333, 0.2306], ["N", 0.5, 0.3333, 0.2306], ["N", 0.6667, 0.6667, 0.2306], ["N", 0.8333, 1.0, 0.2306], ["N", 0.6667, 0.1667, 0.2306], ["N", 0.8333, 0.5, 0.2306], ["N", 0.0, 0.8333, 0.2306], ["N", 1.0, 0.3333, 0.2306], ["H", 0.3333, 1.0, 0.2519], ["H", 0.1667, 0.1667, 0.2519], ["H", 0.3333, 0.5, 0.2519], ["H", 0.5, 0.8333, 0.2519], ["H", 0.6667, 0.6667, 0.2519], ["H", 0.6667, 0.1667, 0.2519], ["H", 0.8333, 0.5, 0.2519], ["H", 0.0, 0.8333, 0.2519], ["H", 1.0, 0.3333, 0.2519], ["N", 0.4831, 0.2646, 0.7457], ["O", 0.8505, 0.6018, 0.793], ["O", 0.9575, 0.4902, 0.6263], ["O", 0.7646, 0.7743, 0.9153], ["Si", 0.7151, 0.008, 0.9501], ["O", 0.9394, 0.6464, 0.6657], ["O", 0.921, 0.6714, 0.8432], ["O", 0.381, 0.7289, 0.7574], ["N", 0.7594, 0.1435, 0.7674], ["N", 0.5104, 0.6021, 0.8676], ["O", 0.7434, 0.0125, 0.9166], ["Ta", 0.1116, 0.7738, 0.8301], ["Si", 0.8591, 0.3404, 0.8734], ["O", 0.5092, 0.4719, 0.9667], ["Si", 0.754, 0.992, 0.7788], ["N", 0.1899, 0.9131, 0.6674], ["Si", 0.8979, 0.287, 0.7516], ["Ta", 0.5622, 0.2267, 0.7094], ["N", 0.3535, 0.1142, 0.7055], ["Si", 0.1413, 0.1261, 0.8845], ["O", 0.6554, 0.85, 0.761], ["Si", 0.3141, 0.1257, 0.7391], ["O", 0.9428, 0.9904, 0.8331], ["O", 0.0449, 0.558, 0.8116], ["Si", 0.8186, 0.8138, 0.948], ["O", 0.7727, 0.1191, 0.6786], ["O", 0.8678, 0.2956, 0.7184], ["O", 0.4595, 0.805, 0.6686], ["N", 0.2677, 0.2807, 0.8952], ["O", 0.1841, 0.1144, 0.852], ["O", 0.1089, 0.9176, 0.8109], ["O", 0.1147, 0.7261, 0.9055], ["O", 0.268, 0.1186, 0.6256], ["O", 0.7579, 0.3639, 0.8533], ["N", 0.7006, 0.8568, 0.9621], ["N", 0.3343, 0.6842, 0.958], ["O", 0.8382, 0.8463, 0.6096], ["Si", 0.3016, 0.5304, 0.9419], ["Ta", 0.4432, 0.4341, 0.8931], ["O", 0.8778, 0.4153, 0.9042], ["O", 0.1598, 0.1651, 0.7983], ["Si", 0.3057, 0.7168, 0.6824], ["N", 0.0561, 0.285, 0.7537], ["O", 0.9071, 0.4266, 0.7648], ["Si", 0.7764, 0.6111, 0.823], ["N", 0.1255, 0.9842, 0.9033], ["O", 0.2909, 0.4652, 0.8268], ["O", 0.0084, 0.003, 0.6471], ["N", 0.1805, 0.6512, 0.6567], ["Si", 0.417, 0.02, 0.8661], ["Ta", 0.6504, 0.4808, 0.9459], ["O", 0.3016, 0.1689, 0.9623], ["O", 0.6783, 0.35, 0.9634], ["O", 0.9156, 0.0288, 0.7767], ["O", 0.177, 0.5035, 0.9177], ["Ta", 0.3039, 0.8361, 0.7709], ["Si", 0.0392, 0.1894, 0.7839], ["Si", 0.0956, 0.7459, 0.6526], ["Si", 0.8224, 0.0542, 0.8869], ["Si", 0.5342, 0.9117, 0.8192], ["Si", 0.5828, 0.6632, 0.6487], ["Si", 0.6117, 0.1455, 0.7795], ["N", 0.5064, 0.6495, 0.6161], ["O", 0.6821, 0.5876, 0.6445], ["N", 0.3761, 0.9848, 0.9017], ["Si", 0.4006, 0.5377, 0.7046], ["N", 0.9836, 0.952, 0.9591], ["N", 0.6135, 0.4628, 0.8289], ["O", 0.5382, 0.9952, 0.6245], ["O", 0.8125, 0.0652, 0.6264], ["Si", 0.1433, 0.9803, 0.6394], ["O", 0.4951, 0.5924, 0.7836], ["O", 0.2872, 0.5885, 0.7009], ["N", 0.2328, 0.8898, 0.8586], ["O", 0.5978, 0.4196, 0.9081], ["N", 0.7192, 0.7273, 0.8244], ["Si", 0.9701, 0.5695, 0.7817], ["Si", 0.3313, 0.9755, 0.6877], ["Si", 0.7762, 0.8928, 0.8339], ["O", 0.5061, 0.0574, 0.6798], ["O", 0.22, 0.3952, 0.9615], ["Si", 0.5135, 0.6978, 0.7586], ["O", 0.1, 0.6989, 0.766], ["Ta", 0.1668, 0.0096, 0.9444], ["N", 0.2189, 0.877, 0.9568], ["O", 0.5124, 0.6273, 0.7287], ["N", 0.5769, 0.2093, 0.7497], ["O", 0.4741, 0.7453, 0.8237], ["Ta", 0.3913, 0.862, 0.9364], ["O", 0.4835, 0.5652, 0.675], ["O", 0.2975, 0.3774, 0.7148], ["O", 0.8287, 0.1534, 0.9633], ["O", 0.6878, 0.3832, 0.685], ["O", 0.4825, 0.1844, 0.8548], ["N", 0.6973, 0.8417, 0.6557], ["Ta", 0.5801, 0.7318, 0.8992], ["O", 0.1784, 0.145, 0.7404], ["Ta", 0.771, 0.4855, 0.6525], ["N", 0.7086, 0.9715, 0.8137], ["Ta", 0.5018, 0.5835, 0.8251], ["O", 0.0027, 0.5263, 0.9603], ["Si", 0.1437, 0.2585, 0.7263], ["O", 0.2997, 0.8301, 0.7038], ["N", 0.4458, 0.5584, 0.9219], ["Si", 0.6121, 0.3091, 0.8355], ["O", 0.2839, 0.9852, 0.7562], ["O", 0.5554, 0.9922, 0.958], ["N", 0.4625, 0.8029, 0.9078], ["O", 0.9862, 0.1102, 0.8874], ["O", 0.7958, 0.1747, 0.875], ["Si", 0.0812, 0.4799, 0.6441], ["Si", 0.8467, 0.94, 0.6368], ["O", 0.0321, 0.2013, 0.7005], ["Ta", 0.108, 0.4336, 0.8274], ["N", 0.4912, 0.9756, 0.7896], ["Si", 0.9172, 0.2442, 0.6908], ["O", 0.2634, 0.786, 0.809], ["O", 0.7366, 0.9092, 0.8678], ["O", 0.9924, 0.3727, 0.6692], ["O", 0.6308, 0.2423, 0.8066], ["N", 0.0872, 0.8206, 0.6219], ["O", 0.1621, 0.4276, 0.6238], ["N", 0.0013, 0.2749, 0.8089], ["N", 0.8052, 0.6595, 0.9598], ["O", 0.0214, 0.4165, 0.8628], ["Si", 0.2005, 0.8892, 0.8936], ["O", 0.5071, 0.9672, 0.8489], ["Si", 0.1012, 0.0516, 0.8234], ["Ta", 0.6188, 0.9779, 0.6565], ["Ta", 0.0404, 0.5478, 0.9233], ["O", 0.6807, 0.3493, 0.6255]]}, "definitions": "The barrier for holes is the channel's valence edge less the insulator's, and that for electrons is the insulator's conduction edge less the channel's. By our own rule, the glass's valence edge passes over one filled level for every 20 anions, which in oxides usually puts it 0.2 to 0.7 eV under the highest, and with nitrogen can put it further. Its conduction edge passes over up to as many empty levels that are spread over fewer than ten atoms.", "run_times": ["r²SCAN and HSE06 on the channel's crystal (4 atoms): 11 s on 16 vCPUs (Intel Xeon).", "melt, quench and vibrations of the glass with PET-MAD, 6 runs (115 atoms): 1,551 to 2,114 s each on 4 vCPUs (AMD EPYC).", "r²SCAN relaxation of the glass in the DFT code, 6 runs (115 atoms): 243 to 648 s each on 16 vCPUs (AMD EPYC, Intel Xeon).", "levels of the glass in the DFT code, once with HSE06 and twice with dielectric-dependent PBE0, 6 runs (115 atoms): 191 to 747 s each on 16 vCPUs (AMD EPYC, Intel Xeon).", "melt and quench of the insulator on the channel with PET-MAD, 10 runs (299 atoms): 1,146 to 1,755 s each on 16 vCPUs (AMD EPYC, Intel Xeon).", "r²SCAN relaxation of the stack in the DFT code, 10 runs (389 atoms): 468 to 1,079 s each on 16 vCPUs (AMD EPYC, Intel Xeon)."]}